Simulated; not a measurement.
{"formula": "IrPt2Ga8", "space_group": "C2/m", "property": "orbital make-up of the electronic states", "method": {"name": "r²SCAN, with Löwdin's projections of the states", "program": "our DFT code", "known_error": "In our tests on 61 crystals, our DFT code and VASP agreed within 0.05 eV on a centre and 1 point on a share nine times in ten, but another choice of orbitals often changes a share by 10 to 60% of itself, and typically moves a centre by 0.1 eV, or by 0.3 for an early metal's d and 0.7 for a metal's p."}, "notes": ["Our DFT code projects the states on free atoms' orbitals, made orthogonal by Löwdin's method, and our own script averages over energy, so counts and shares are approximate.", "A shell's centre is the mean energy of the middle 80% of its filled states, over all its element's atoms, and its marks are the means around their 10% and 90% points. Its count includes its share of the bonds, so a formally empty shell has one too.", "Energies are from the Fermi level, and states are counted down to −12 eV, or −17 for Ga 4s and Ga 4p. A shell may have gaps between its marks, so its centre is a mean and needn't be a level. Weight in a distant band can pull a mark far out, and the centre too.", "Densities of states are of both spins, and are converged to about 5%, except beside narrow peaks and in dips. Those at the Fermi level are averaged over about 0.1 eV, so beside a steep edge they take in its tail.", "The rest of the states lies in shells that aren't named, such as most elements' outer s, or in no orbital, as between the atoms. Most metals' empty p shells aren't projected on, so their neighbours' counts and shares take in part of that weight.", "These states are calculated without spin–orbit coupling, which would split Ir 5d and Pt 5d."], "values": {"filled_shells": {"Ir 5d": {"electrons_per_atom": 8.0, "centre_eV": -3.14, "lower_mark_eV": -5.4, "upper_mark_eV": -1.5}, "Pt 5d": {"electrons_per_atom": 8.9, "centre_eV": -4.13, "lower_mark_eV": -6.2, "upper_mark_eV": -2.1}, "Ga 4s": {"electrons_per_atom": 1.1, "centre_eV": -6.48, "lower_mark_eV": -10.3, "upper_mark_eV": -1.7}, "Ga 4p": {"electrons_per_atom": 2.0, "centre_eV": -4.32, "lower_mark_eV": -9.2, "upper_mark_eV": -0.8}}, "states_at_the_fermi_level_per_eV_per_atom": 0.25, "mean_states_per_eV_per_atom_in_ranges_from_the_fermi_level": {"−1.5 to 0 eV": 0.34, "−0.3 to 0 eV": 0.28, "0 to 0.3 eV": 0.25, "0 to 1.5 eV": 0.25}, "shares_at_the_fermi_level_percent": {"Ga 4p": 53, "Ga 4s": 16, "Pt 5d": 14, "Ir 5d": 10, "the rest": 6}, "states_at_the_fermi_level_per_eV_per_atom_of_its_element": {"Ir 5d": 0.29, "Pt 5d": 0.2, "Ga 4s": 0.055, "Ga 4p": 0.19}}, "structure": {"cell": {"a": 19.333, "b": 3.12, "c": 6.117, "beta": 103.11}, "sites": [["Ir", "2a", 0, 0, 0], ["Pt", "4i", 0.3352, 0, 0.3534], ["Ga", "4i", 0.0991, 0, 0.3434], ["Ga", "4i", 0.1404, 0, 0.9611], ["Ga", "4i", 0.2756, 0, 0.7097], ["Ga", "4i", 0.4683, 0, 0.2936]], "relaxed_in": "r²SCAN", "starting_structure": "a calculated one from the Alexandria database"}, "ground_state": {"method": "r²SCAN", "program": "our DFT code", "energy_above_hull_meV_per_atom": 91, "magnetic_order": "none"}, "notes_on_the_results": {"notes": ["Within 1.5 eV of the Fermi level the density of states, per eV and atom and averaged over about 0.1 eV, is highest (0.46) at the lower end of that range. Within 1.5 eV of the Fermi level it is lowest (0.21) at +1.30 eV."]}, "run_times": {"this_property": ["Our DFT code, r²SCAN single point with density of states (11 atoms, 864 k-points, 4,851-point k-mesh for the density of states): 1.7 min on 16 vCPUs (AMD EPYC)."]}}